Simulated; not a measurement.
{"formula": "C34H32N2S2", "space_group": "P-1", "property": "effective masses", "method": {"name": "r²SCAN+rVV10 without spin–orbit coupling or phonons, as the bare bands' conductivity masses, averaged over each edge's carriers at 300 K", "program": "The DFT code and BoltzTraP2 26.3.1", "known_error": "We have no test on crystals of molecules, whose masses depend strongly on the functional, and whose real carriers often hop as small polarons."}, "notes": ["A carrier's mass is the harmonic mean over directions.", "The distance to the next band is the least at one k-point, among the states within 0.1 eV of the edge.", "Values are capped at 50 mₑ. A heavier mass is only rough, and the interpolation's noise can make it far too light.", "Coordinates of k are in the reciprocal axes of the conventional cell."], "caution": "The crystal's structure or ground state is in some doubt; see the notes after the results.", "structure": {"cell": {"a": 7.536, "b": 9.48, "c": 9.648, "alpha": 84.47, "beta": 75.62, "gamma": 81.89}, "sites": [["C", "2i", 0.0258, 0.3558, 0.0503], ["C", "2i", 0.0455, 0.6119, 0.0726], ["C", "2i", 0.0633, 0.2212, 0.1227], ["C", "2i", 0.0695, 0.4689, 0.1189], ["C", "2i", 0.0803, 0.1927, 0.7741], ["C", "2i", 0.1317, 0.2296, 0.2407], ["C", "2i", 0.1799, 0.1148, 0.3316], ["C", "2i", 0.2105, 0.2819, 0.6676], ["C", "2i", 0.2216, 0.0107, 0.4063], ["C", "2i", 0.2396, 0.796, 0.0792], ["C", "2i", 0.2511, 0.7513, 0.4538], ["C", "2i", 0.2728, 0.8875, 0.489], ["C", "2i", 0.3048, 0.6307, 0.5336], ["C", "2i", 0.3492, 0.8981, 0.6058], ["C", "2i", 0.3803, 0.6425, 0.6492], ["C", "2i", 0.4023, 0.7766, 0.6845], ["C", "2i", 0.4215, 0.6992, 0.0505], ["H", "2i", 0.0338, 0.1153, 0.718], ["H", "2i", 0.0396, 0.1201, 0.0921], ["H", "2i", 0.153, 0.1307, 0.8507], ["H", "2i", 0.1401, 0.3377, 0.5883], ["H", "2i", 0.1923, 0.7399, 0.3644], ["H", "2i", 0.2178, 0.852, 0.9781], ["H", "2i", 0.2447, 0.8781, 0.1499], ["H", "2i", 0.256, 0.3612, 0.7216], ["H", "2i", 0.2878, 0.5268, 0.5049], ["H", "2i", 0.3333, 0.2167, 0.611], ["H", "2i", 0.3693, 1.0018, 0.6327], ["H", "2i", 0.4235, 0.5478, 0.7107], ["H", "2i", 0.421, 0.6158, 0.9799], ["H", "2i", 0.4473, 0.6476, 0.1511], ["H", "2i", 0.4637, 0.7867, 0.7726], ["H", "2i", 0.4642, 0.2398, 1.0005], ["N", "2i", 0.0854, 0.7169, 0.1535], ["S", "2i", 0.1546, 0.4061, 0.2677]], "relaxed_in": "r²SCAN+rVV10", "starting_structure": "a measured one from the Crystallography Open Database"}, "values": {"electron_mass_mₑ": 1.3, "electron_masses_by_direction_mₑ": {"along [01−1]": 0.43, "along [011]": "over 50", "normal to the bc plane": "over 50"}, "electron_density_of_states_mass_mₑ": 6.9, "effective_density_of_conduction_states_at_300_K_per_cm3": 4.5e+20, "conduction_bottom_at": "zone-boundary point k = (0.5, 0.5, 0)", "distance_to_the_next_conduction_band_eV": 0.69, "hole_mass_mₑ": 2.1, "hole_masses_by_direction_mₑ": {"along [01−1]": 0.72, "at 8° from a": "over 50", "at 10° from [011]": "over 50"}, "hole_density_of_states_mass_mₑ": 8.0, "effective_density_of_valence_states_at_300_K_per_cm3": 5.6e+20, "valence_top_at": "zone-boundary point k = (0, 0, 0.5)", "distance_to_the_next_valence_band_eV": 0.41}, "ground_state": {"method": "r²SCAN+rVV10", "program": "dft", "energy_above_hull_meV_per_atom": 207, "magnetic_order": "none"}, "notes_on_the_results": {"notes": ["The conduction band comes within 0.02 eV of its bottom at the zone-boundary point k = (0, 0.5, 0) too.", "Electrons, whose edge lies at the zone-boundary point k = (0.5, 0.5, 0): 0.43 mₑ along [01−1], 81 along [011] and 210 normal to the bc plane, with a harmonic mean of 1.28. Their band comes within 0.02 eV of that edge at the zone-boundary point k = (0, 0.5, 0), where the gap counts as direct. Their density-of-states mass, with all bands and valleys, is 6.86 mₑ. At the edge's own wavevector, the next band lies 0.74 eV higher. Among the states within 0.1 eV of the edge, that vertical distance falls to about 0.69 eV.", "The valence band comes within 0.02 eV of its top at the zone-boundary point k = (0, 0.5, 0) too.", "Holes, whose edge lies at the zone-boundary point k = (0, 0, 0.5): 0.72 mₑ along [01−1], 81 at 8° from a and 280 at 10° from [011], with a harmonic mean of 2.14. Their band comes within 0.02 eV of that edge at the zone-boundary point k = (0, 0.5, 0), where the gap counts as direct. Their density-of-states mass, with all bands and valleys, is 7.95 mₑ. At the edge's own wavevector, the next band lies 0.52 eV lower. Among the states within 0.1 eV of the edge, that vertical distance falls to about 0.41 eV.", "The remaining notes are on the crystal's structure and ground state.", "Its volume ends 8% smaller than in the measured structure from which it began. The calculation leaves out thermal and zero-point expansion.", "In our tests on crystals of molecules, so narrow a gap in r²SCAN+rVV10 was typically 25 to 40% narrower than HSE06's, which may itself be too narrow."]}, "run_times": {"this_property": ["r²SCAN+rVV10 single point with band energies, 7 runs (70 atoms, 18 k-points): from 13 s (bands at 1 k-point) to 99 s (bands at 320 k-points) on 16 vCPUs, summing to 5.7 min.", "BoltzTraP2, band interpolation and Boltzmann transport (70 atoms, 2 bands, 642 irreducible k-points): 33 s on 4 vCPUs (AMD EPYC).", "Together these used 93 vCPU-minutes."]}}